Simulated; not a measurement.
{"formula": "Ti3Sn", "space_group": "Pm-3n", "property": "a calculation that gave no result", "of": {"calculation": "magnetocrystalline anisotropy", "settings": {"functional": "r2SCAN", "self-consistent": false}}, "method": {"name": "magnetocrystalline anisotropy, for the crystal as relaxed in r²SCAN", "program": "dft"}, "notes": ["The remaining notes are on the crystal's structure and ground state.", "r²SCAN can give a metal moments that are too large, or that the real one lacks, and can choose the wrong order."], "structure": {"cell": {"a": 5.269}, "sites": [["Ti", "6c", 0.25, 0, 0.5], ["Sn", "2a", 0, 0, 0]], "relaxed_in": "r²SCAN", "starting_structure": "a calculated one from the Alexandria database"}, "ground_state": {"method": "r²SCAN", "program": "dft", "energy_above_hull_meV_per_atom": 0, "magnetic_order": "ferromagnetic"}, "notes_on_the_results": {"notes": ["No orbital moments are given, since the spins' response to spin–orbit coupling could not be solved. By its cubic symmetry the crystal has no anisotropy of second order."]}, "run_times": {"this_calculation": ["r²SCAN single point with force-theorem magnetic anisotropy, stopped by an error (8 atoms, 256 k-points, spin-polarised): 23 s on 16 vCPUs (AMD EPYC)."]}}